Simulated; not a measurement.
{"formula": "Sr2GeN2", "space_group": "P4_2/mbc", "property": "Raman spectrum", "method": {"name": "harmonic modes at Γ, from force constants by perturbation theory in r²SCAN", "program": "The DFT code, with our own scripts for the modes and their symmetries", "known_error": "In our tests on 8 metals, half of 23 measured Raman lines were met within 2.1%, but three were 13 to 15% off."}, "notes": ["Only a few kinds of bond are examined in naming a mode's motion, so it may also stretch others.", "The lines' areas aren't calculated.", "The k-points can move a metal's low modes far: in our tests a denser mesh raised one by half in one metal, and made a large imaginary one real in another."], "caution": "Some of these results are doubtful; see the notes after them.", "structure": {"cell": {"a": 11.768, "c": 5.387}, "sites": [["Sr", "8h", 0.0222, 0.3483, 0], ["Sr", "8h", 0.133, 0.919, 0], ["Ge", "8h", 0.2441, 0.6508, 0], ["N", "8h", 0.0989, 0.1337, 0], ["N", "8h", 0.1656, 0.5119, 0]], "relaxed_in": "r²SCAN", "starting_structure": "a measured one from the Crystallography Open Database"}, "values": {"lines_allowed_by_symmetry": 40, "strongest_line_cm-1": null, "strongest_line_percent_of_area": null, "strongest_line_efficiency_1e-9_per_cm_per_sr": null, "total_efficiency_1e-9_per_cm_per_sr": null, "lines": [{"frequency_cm-1": 79, "symmetry": "Eg", "kinetic_energy_and_motion": "Sr 61%, Ge 34%"}, {"frequency_cm-1": 87, "symmetry": "Eg", "kinetic_energy_and_motion": "Ge 48%, Sr 44%"}, {"frequency_cm-1": 90, "symmetry": "B1g", "kinetic_energy_and_motion": "Sr 69%, Ge 26%"}, {"frequency_cm-1": 93, "symmetry": "A1g", "kinetic_energy_and_motion": "Sr 60%, Ge 33%"}, {"frequency_cm-1": 101, "symmetry": "B1g", "kinetic_energy_and_motion": "Sr 83%"}, {"frequency_cm-1": 104, "symmetry": "B2g", "kinetic_energy_and_motion": "Sr 89%"}, {"frequency_cm-1": 113, "symmetry": "Eg", "kinetic_energy_and_motion": "Sr 71%, Ge 28%"}, {"frequency_cm-1": 119, "symmetry": "B2g", "kinetic_energy_and_motion": "Sr 62%, Ge 31%"}, {"frequency_cm-1": 120, "symmetry": "B1g", "kinetic_energy_and_motion": "Sr 89%"}, {"frequency_cm-1": 126, "symmetry": "A1g", "kinetic_energy_and_motion": "Sr 57%, Ge 35%"}, {"frequency_cm-1": 134, "symmetry": "Eg", "kinetic_energy_and_motion": "Sr 76%, Ge 22%"}, {"frequency_cm-1": 138, "symmetry": "B1g", "kinetic_energy_and_motion": "Sr 60%, Ge 34%"}, {"frequency_cm-1": 141, "symmetry": "A1g", "kinetic_energy_and_motion": "Sr 83%"}, {"frequency_cm-1": 151, "symmetry": "B2g", "kinetic_energy_and_motion": "Ge 63%, Sr 26%; shifts GeN₂ groups"}, {"frequency_cm-1": 152, "symmetry": "Eg", "kinetic_energy_and_motion": "Sr 66%, Ge 32%"}, {"frequency_cm-1": 158, "symmetry": "B2g", "kinetic_energy_and_motion": "Sr 83%"}, {"frequency_cm-1": 160, "symmetry": "Eg", "kinetic_energy_and_motion": "Sr 75%, Ge 23%"}, {"frequency_cm-1": 167, "symmetry": "A1g", "kinetic_energy_and_motion": "Sr 94%"}, {"frequency_cm-1": 178, "symmetry": "B2g", "kinetic_energy_and_motion": "Sr 95%"}, {"frequency_cm-1": 179, "symmetry": "B1g", "kinetic_energy_and_motion": "Ge 49%, Sr 40%; shifts GeN₂ groups"}, {"frequency_cm-1": 180, "symmetry": "A1g", "kinetic_energy_and_motion": "Sr 68%, Ge 27%"}, {"frequency_cm-1": 211, "symmetry": "A1g", "kinetic_energy_and_motion": "Ge 57%, Sr 35%; shifts GeN₂ groups"}, {"frequency_cm-1": 216, "symmetry": "B2g", "kinetic_energy_and_motion": "Ge 53%, Sr 40%"}, {"frequency_cm-1": 218, "symmetry": "B1g", "kinetic_energy_and_motion": "Sr 55%, Ge 38%"}, {"frequency_cm-1": 245, "symmetry": "Eg", "kinetic_energy_and_motion": "N 93%; turns GeN₂ groups"}, {"frequency_cm-1": 256, "symmetry": "Eg", "kinetic_energy_and_motion": "N 97%; turns GeN₂ groups"}, {"frequency_cm-1": 281, "symmetry": "Eg", "kinetic_energy_and_motion": "N 96%; turns GeN₂ groups"}, {"frequency_cm-1": 288, "symmetry": "B1g", "kinetic_energy_and_motion": "N 95%; turns GeN₂ groups"}, {"frequency_cm-1": 309, "symmetry": "Eg", "kinetic_energy_and_motion": "N 93%; turns GeN₂ groups"}, {"frequency_cm-1": 324, "symmetry": "A1g", "kinetic_energy_and_motion": "N 99%; turns GeN₂ groups"}, {"frequency_cm-1": 338, "symmetry": "B2g", "kinetic_energy_and_motion": "N 94%; turns GeN₂ groups"}, {"frequency_cm-1": 421, "symmetry": "B1g", "kinetic_energy_and_motion": "N 90%; bends GeN₂ groups"}, {"frequency_cm-1": 425, "symmetry": "A1g", "kinetic_energy_and_motion": "N 91%; bends GeN₂ groups"}, {"frequency_cm-1": 428, "symmetry": "B2g", "kinetic_energy_and_motion": "N 93%; bends GeN₂ groups"}, {"frequency_cm-1": 568, "symmetry": "B1g", "kinetic_energy_and_motion": "N 84%, Ge 16%; stretches Ge–N antisymmetrically"}, {"frequency_cm-1": 604, "symmetry": "B1g", "kinetic_energy_and_motion": "N 93%; stretches Ge–N symmetrically"}, {"frequency_cm-1": 618, "symmetry": "A1g", "kinetic_energy_and_motion": "N 84%, Ge 15%; stretches Ge–N antisymmetrically"}, {"frequency_cm-1": 628, "symmetry": "B2g", "kinetic_energy_and_motion": "N 88%; stretches Ge–N"}, {"frequency_cm-1": 648, "symmetry": "B2g", "kinetic_energy_and_motion": "N 91%; stretches Ge–N"}, {"frequency_cm-1": 657, "symmetry": "A1g", "kinetic_energy_and_motion": "N 93%; stretches Ge–N symmetrically"}], "optical_modes_by_where_symmetry_allows_them": {"Raman": "10A1g + 10B1g + 10B2g + 10Eg", "infrared": "4A2u + 19Eu", "neither Raman nor infrared": "5A1u + 10A2g + 5B1u + 5B2u"}}, "ground_state": {"method": "r²SCAN", "program": "dft", "energy_above_hull_meV_per_atom": 0, "magnetic_order": "none"}, "notes_on_the_results": {"notes": ["In r²SCAN the crystal has no gap, so any laser would be in resonance.", "A separate calculation of its harmonic spectrum, by frozen waves, found no imaginary mode at its own wavevectors.", "The remaining notes are on the crystal's structure and ground state.", "The ground state's bands, in r²SCAN, touch or overlap only slightly, and that functional can close a real gap."]}, "run_times": {"this_property": ["r²SCAN DFPT Γ-point phonons with their ground state (40 atoms, 126 k-points): 3.2 h on 16 vCPUs (AMD EPYC)."]}}